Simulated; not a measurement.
{"formula": "Y2CuSn", "space_group": "Amm2", "property": "optical response and colour of a metal", "method": {"name": "r²SCAN", "program": "dft", "known_error": "In our tests on 21 metals, its reflectance near 633 nm missed the measured one by 4 percentage points in the median, but by 19 to 28 in copper, TiN and AuAl₂, and in an earlier test by 38 in VN."}, "notes": ["The spectrum is that of independent particles, without local fields or spin–orbit coupling. The free electrons' damping isn't calculated, but taken as 0.1 eV. The transitions between bands are smeared by 0.1 eV, and their lifetimes, which would smooth peaks and dips, are left out.", "A reflectance is a flat surface's at normal incidence, and the colour is that of its mirror reflection in daylight. They and ε are means over polarisations. The film is free-standing and has that mean ε, and the sunlight is AM1.5G. The sphere is far smaller than the wavelength, and a value for a range is a mean over photon energy.", "r²SCAN puts the filled d bands of Cu too high, so any transitions from them begin too low, in a true metal by some tenths of an eV.", "The lowest plasmon is taken as the first energy at which ε₁ rises through zero with an ε₂ under 2, or under 5 if that zero is sharp. The strongest peak of energy loss can lie far higher. Over 8 eV ε₁ often grazes zero, so the plasmon can be many eV wide, and another zero could have counted. Its energy hasn't been tested against measurement."], "structure": {"cell": {"a": 4.273, "b": 4.227, "c": 11.114}, "sites": [["Y", "2a", 0, 0, 0], ["Y", "2b", 0.5, 0, 0.2827], ["Cu", "2a", 0, 0, 0.7242], ["Sn", "2b", 0.5, 0, 0.5701]], "relaxed_in": "r²SCAN", "starting_structure": "a guess, made by putting other elements into a known structure and scaling its cell"}, "values": {"unscreened_plasma_energy_of_free_electrons_eV": 2.51, "least_unscreened_plasma_energy_over_polarisations_eV": 1.84, "polarisation_of_plasmon_and_onset": "along b", "lowest_plasmon_eV": 13.08, "interband_onset_eV": null, "reflectance_percent": {"450 nm": 35, "550 nm": 49, "633 nm": 52, "650 nm": 53}, "permittivity_at_633_nm": {"ε1": -2.4, "ε2": 16}, "interband_ε2": {"0.5 eV": 36, "0.75 eV": 29, "1 eV": 23, "1.25 eV": 23, "1.5 eV": 16, "2 eV": 15, "3 eV": 8.3, "5 eV": 10}, "plasmonic_quality_−ε1/ε2_at_633_nm": 0.15, "colour_CIELAB": {"L*": 75, "a*": -1, "b*": 15, "C*": 15}, "sunlight_absorbed_by_an_opaque_piece_percent": 51, "daylight_through_a_10_nm_film_percent": 37, "width_of_hyperbolic_range_eV": 0.0, "absorption_of_a_small_sphere_in_water_um2_per_um3": {"400 to 700 nm": 22, "700 to 1350 nm": 6.5}, "mean_interband_ε2_from_800_to_2500_nm": 24}, "ground_state": {"method": "r²SCAN", "program": "dft", "energy_above_hull_meV_per_atom": 104, "magnetic_order": "none"}, "notes_on_the_results": {"notes": ["The free electrons' plasma energy is 2.51 eV (2.1 along a, 3.4 along b and 1.8 along c). The plasmon is given for light polarised along b, where the crystal conducts best. That polarisation's ε₁ first rises through zero at 0.93 eV, but with an ε₂ of 18 that is too damped to count as a plasmon. The lowest zero that is sharp, or has little loss, is the plasmon at 13.08 eV.", "Up to 8 eV, the mean ε₂ of the transitions between bands has a local peak of 10 at 5.0 eV. For light polarised along b, the ε₂ of the transitions between bands is already over 1 at 0.3 eV, the lowest energy that is looked at, so no onset is given. A clear window, in which it stays under 1 just above the plasmon, is looked for only where the plasmon lies under 5 eV.", "At 633 nm, depending on the polarisation, it reflects 48% along a, 52% along b and 58% along c, a contrast of 10 points.", "Between 0.5 and 5 eV, a small sphere of it in water absorbs with its most prominent peak at 2.48 eV, where its cross-section for each volume is 31 μm² per μm³ and ε is −2.7 + 6.8i for the polarisation that absorbs most. By 5 eV that cross-section has risen further, to 43. The sphere's plasmon needs ε₁ near −3.5 and a small ε₂.", "From 0.3 eV, the lowest energy that is looked at, to 0.92 eV, ε₁ is negative for one polarisation and positive for another, and that is the widest of several such stretches. But to count as hyperbolic it has to be larger in size than ε₂ in both, and no such range is 0.05 eV wide. Within that stretch it comes nearest at 0.33 eV, where ε is −10 + 62i along a, −69 + 85i along b and 26 + 47i along c."]}, "run_times": {"this_property": ["r²SCAN single point with independent-particle optics (4 atoms, 560 k-points, 140-point k-mesh for the optics, 68 bands, k·p interpolation between the k-points): 42 s on 4 vCPUs (AMD EPYC)."]}}